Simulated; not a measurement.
{"formula": "HfTiMo4", "space_group": "F-43m", "property": "optical response and colour of a metal", "method": {"name": "r²SCAN", "program": "dft", "known_error": "In our tests on 21 metals, its reflectance near 633 nm missed the measured one by 4 percentage points in the median, but by 19 to 28 in copper, TiN and AuAl₂, and in an earlier test by 38 in VN."}, "notes": ["The spectrum is that of independent particles, without local fields or spin–orbit coupling. The free electrons' damping isn't calculated, but taken as 0.1 eV. The transitions between bands are smeared by 0.1 eV, and their lifetimes, which would smooth peaks and dips, are left out.", "A reflectance is a flat surface's at normal incidence, and the colour is that of its mirror reflection in daylight. They and ε are means over polarisations. The film is free-standing and has that mean ε, and the sunlight is AM1.5G. The sphere is far smaller than the wavelength, and a value for a range is a mean over photon energy. The dip is the lowest clear local minimum from 390 to 750 nm, and its place is only rough.", "The lowest plasmon is taken as the first energy at which ε₁ rises through zero with an ε₂ under 2, or under 5 if that zero is sharp. The strongest peak of energy loss can lie far higher. Over 8 eV ε₁ often grazes zero, so the plasmon can be many eV wide, and another zero could have counted. Its energy hasn't been tested against measurement."], "values": {"unscreened_plasma_energy_of_free_electrons_eV": 5.03, "lowest_plasmon_eV": 10.79, "interband_onset_eV": null, "reflectance_percent": {"450 nm": 59, "550 nm": 64, "633 nm": 64, "650 nm": 64}, "permittivity_at_633_nm": {"ε1": 0.64, "ε2": 41}, "dip_in_reflectance": {"wavelength_nm": 440, "reflectance_percent": 59}, "interband_ε2": {"0.5 eV": 24, "0.75 eV": 23, "1 eV": 48, "1.25 eV": 49, "1.5 eV": 48, "2 eV": 41, "3 eV": 26, "5 eV": 12}, "colour_CIELAB": {"L*": 84, "a*": -1, "b*": 3, "C*": 3}, "sunlight_absorbed_by_an_opaque_piece_percent": 36, "daylight_through_a_10_nm_film_percent": 11, "absorption_of_a_small_sphere_in_water_um2_per_um3": {"400 to 700 nm": 8.6, "700 to 1350 nm": 2.6}, "mean_interband_ε2_from_800_to_2500_nm": 39}, "structure": {"cell": {"a": 7.472}, "sites": [["Hf", "4a", 0, 0, 0], ["Ti", "4c", 0.25, 0.25, 0.25], ["Mo", "16e", 0.6249, 0.6249, 0.6249]], "relaxed_in": "r²SCAN", "starting_structure": "a calculated one from the Alexandria database"}, "ground_state": {"method": "r²SCAN", "program": "dft", "energy_above_hull_meV_per_atom": 80, "magnetic_order": "none"}, "notes_on_the_results": {"notes": ["The mean ε₁ first rises through zero at 0.68 eV, but with an ε₂ of 27 that is too damped to count as a plasmon. The lowest zero that is sharp, or has little loss, is the plasmon at 10.79 eV.", "Up to 8 eV, the mean ε₂ of the transitions between bands has a local peak of 51 at 1.2 eV. It is already over 1 at 0.3 eV, the lowest energy that is looked at, so no onset is given. A clear window, in which it stays under 1 just above the plasmon, is looked for only where the plasmon lies under 5 eV.", "The absorption of a small sphere of it in water has no strong, clear peak between 0.5 and 5 eV, but rises to 44 μm² per μm³ by 5 eV. The sphere's plasmon needs ε₁ near −3.5 and a small ε₂."]}, "run_times": {"this_property": ["r²SCAN single point with independent-particle optics (6 atoms, 8×8×8 k-mesh, 111 bands, k·p interpolation between the k-points): 55 s on 4 vCPUs (Intel Xeon)."]}}